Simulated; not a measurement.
{"formula": "Tl2SnCl6", "space_group": "Fm-3m", "property": "infrared spectrum", "method": {"name": "r²SCAN+rVV10, from the harmonic vibrations at Γ and the Born charges, with the response to a field in r²SCAN", "program": "dft", "known_error": "In our tests of r²SCAN on 200 measured infrared and Raman lines of 41 crystals, half of the frequencies were within 1.6% and nine in ten within 7%, soft ones worst, but no intensity was compared with a measurement."}, "notes": ["By symmetry, the optical modes are A1g + Eg + 2T2g, seen in Raman spectra alone; 3T1u, seen in infrared spectra alone; and T1g + T2u, seen in neither.", "Only a few kinds of bond are examined in naming a mode's motion, so it may also stretch others.", "The lines are at their harmonic, transverse frequencies. Stability away from Γ wasn't calculated. Intensities are areas, averaged over directions and for a mole of the formula as it's written. A relative one has the largest as 100, and is null where symmetry forbids the line. Only the main shares of the kinetic energy are given.", "The values leave out spin–orbit coupling.", "The remaining notes are on the crystal's structure and ground state.", "Without spin–orbit coupling, the gap in r²SCAN+rVV10 of a halide of Tl or Pb is typically about 10% too narrow."], "caution": "Some of these results are doubtful; see the notes after them.", "values": {"infrared_active_lines": 3, "strongest_line_cm-1": 315, "its_intensity_km_per_mol": 526, "total_intensity_km_per_mol": 1186, "highest_polar_longitudinal_frequency_cm-1": 332, "lines": [{"frequency_cm-1": 17, "symmetry": "T1g", "relative_intensity": null, "raman_active": false, "kinetic_energy": "Cl 100%", "motion": "turns SnCl₆ groups"}, {"frequency_cm-1": 28, "symmetry": "T2g", "relative_intensity": null, "raman_active": true, "kinetic_energy": "Tl 100%"}, {"frequency_cm-1": 35, "symmetry": "T1u", "relative_intensity": 43, "raman_active": false, "kinetic_energy": "Tl 45%, Cl 35%, Sn 20%", "motion": "shifts SnCl₆ groups"}, {"frequency_cm-1": 114, "symmetry": "T2u", "relative_intensity": null, "raman_active": false, "kinetic_energy": "Cl 100%", "motion": "bends SnCl₆ groups"}, {"frequency_cm-1": 160, "symmetry": "T1u", "relative_intensity": 82, "raman_active": false, "kinetic_energy": "Cl 63%, Sn 37%", "motion": "bends SnCl₆ groups"}, {"frequency_cm-1": 162, "symmetry": "T2g", "relative_intensity": null, "raman_active": true, "kinetic_energy": "Cl 100%", "motion": "bends SnCl₆ groups"}, {"frequency_cm-1": 244, "symmetry": "Eg", "relative_intensity": null, "raman_active": true, "kinetic_energy": "Cl 100%", "motion": "stretches Sn–Cl antisymmetrically"}, {"frequency_cm-1": 315, "symmetry": "T1u", "relative_intensity": 100, "raman_active": false, "kinetic_energy": "Cl 73%, Sn 27%", "motion": "stretches Sn–Cl antisymmetrically"}, {"frequency_cm-1": 321, "symmetry": "A1g", "relative_intensity": null, "raman_active": true, "kinetic_energy": "Cl 100%", "motion": "stretches Sn–Cl symmetrically"}]}, "structure": {"cell": {"a": 9.87}, "sites": [["Tl", "8c", 0.25, 0.25, 0.25], ["Sn", "4a", 0, 0, 0], ["Cl", "24e", 0.247, 0, 0]], "relaxed_in": "r²SCAN+rVV10", "starting_structure": "a measured one from the Crystallography Open Database"}, "ground_state": {"method": "r²SCAN+rVV10", "program": "dft", "energy_above_hull_meV_per_atom": 0, "magnetic_order": "none"}, "notes_on_the_results": {"notes": ["The second strongest line, at 160 cm⁻¹, is 82% as strong as the strongest, so a small error could make them change places.", "The Born charges, as means over directions and each element's atoms, are 1.88 for Tl, 3.61 for Sn and −1.23 for Cl. A flat surface's strongest phonon polariton, at which the permittivity is −1, lies at 328 cm⁻¹.", "The lowest vibration at Γ, at 17 cm⁻¹, is too near zero to tell whether the crystal would distort."]}, "run_times": {"this_property": ["r²SCAN+rVV10 finite-difference Γ-point phonons with their ground state (9 atoms, 4×4×4 k-mesh): 28 s on 16 vCPUs (Intel Xeon).", "r²SCAN DFPT permittivity and Born charges with their ground state (9 atoms, 4×4×4 k-mesh, further k-points of its own for the field's response): 22 s on 4 vCPUs (AMD EPYC).", "Together these used 8.9 vCPU-minutes."]}}